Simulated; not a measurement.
{"series": "Ions by the loss of SMe2 from MCl2(SMe2), in the gas", "what_changes": "the central atom, M", "about": "These values are gathered from the members' own records, and the series may have further members that aren't given here. A pair of members is compared in the methods that have both. The methods disagree on it if two put it in opposite orders, each by more than any stated margin, and it's otherwise too close to tell if one is within that margin. Signs are counted likewise. A percentage is null where the mean size is within the margin. Agreement between methods doesn't show that they're right.", "quantities": [{"quantity": "the threshold at 0 K of dissociative ionisation, in eV", "methods_and_checks": ["A threshold is the least energy that an electron has to bring for the parts at rest, with no barrier or resonance calculated, and a negative one means that the step gives out energy. Single points in PySCF, in a triple-zeta basis with diffuse functions (quadruple zeta for CCSD(T)), on ωB97X-D3(BJ) structures, with a shared spin–orbit shift and, unless the value is vertical, zero-point energy. A member may never have been made. Each ion has the lowest form that any start reached. Other isomers weren't searched for, and may lie lower. The check that follows covers only the members that are marked as within it. On 16 measured thresholds of dissociative ionisation (of halomethanes, three hydrides and three carbonyls), ωB97M-V is off by a mean of 0.25 eV (2.1%), which passes the limit of 3% that was set beforehand, as do its trends."], "members": [{"member": "e⁻ + CoCl2(SMe2) → CoCl2⁺ + Me2S + 2 e⁻", "ωB97M-V": 11.79, "PBE0-D3(BJ)": 11.45, "r²SCAN-D4": 11.05, "B2GP-PLYP-D3(BJ)": 11.64, "CCSD(T)": 11.62}, {"member": "e⁻ + NiCl2(SMe2) → NiCl2⁺ + Me2S + 2 e⁻", "note": "The methods disagree on the spin of NiCl2⁺: in CCSD(T) the quartet, at the neutral's structure, is 0.12 eV below the relaxed doublet that is given, in electronic energy. The methods disagree on the spin of NiCl2⁺: the quartet is lower in PBE0-D3(BJ) and r²SCAN-D4, by up to 0.57 eV. The relaxed NiCl2⁺ is taken as the doublet in every method. In ωB97M-V, NiCl2⁺ is a mixture of spins (⟨S²⟩ is 1.50, against 0.75 for a pure doublet), and no energy is corrected for that.", "ωB97M-V": 12.48, "PBE0-D3(BJ)": 12.42, "r²SCAN-D4": 12.53, "B2GP-PLYP-D3(BJ)": 12.6, "CCSD(T)": 12.69}, {"member": "e⁻ + ZnCl2(SMe2) → ZnCl2⁺ + Me2S + 2 e⁻", "ωB97M-V": 12.49, "PBE0-D3(BJ)": 12.25, "r²SCAN-D4": 12.08, "B2GP-PLYP-D3(BJ)": 12.5, "CCSD(T)": 12.52}, {"member": "e⁻ + SiCl2(SMe2) → SiCl2⁺ + Me2S + 2 e⁻", "ωB97M-V": 10.34, "PBE0-D3(BJ)": 10.34, "r²SCAN-D4": 10.17, "B2GP-PLYP-D3(BJ)": 10.29, "CCSD(T)": 10.32}, {"member": "e⁻ + GeCl2(SMe2) → GeCl2⁺ + Me2S + 2 e⁻", "ωB97M-V": 10.91, "PBE0-D3(BJ)": 10.92, "r²SCAN-D4": 10.88, "B2GP-PLYP-D3(BJ)": 10.96, "CCSD(T)": 10.94}, {"member": "e⁻ + SnCl2(SMe2) → SnCl2⁺ + Me2S + 2 e⁻", "ωB97M-V": 10.79, "PBE0-D3(BJ)": 10.76, "r²SCAN-D4": 10.73, "B2GP-PLYP-D3(BJ)": 10.89, "CCSD(T)": 10.84}], "agreement": {"margin": 0.05, "all methods": {"on_each_member's_sign": {"agree": 6, "disagree": 0}, "on_each_pair's_order": {"agree": 14, "disagree": 0, "too_close_to_tell": 1}}, "PBE0-D3(BJ) against ωB97M-V": {"on_each_member's_sign": {"agree": 6, "disagree": 0}, "on_each_pair's_order": {"agree": 14, "disagree": 0, "too_close_to_tell": 1}, "mean_difference": -0.11, "mean_absolute_difference_as_percent_of_the_mean_size": 1.0, "mean_absolute_difference_in_changes_between_members_as_percent_of_their_mean_size": 15.0}, "r²SCAN-D4 against ωB97M-V": {"on_each_member's_sign": {"agree": 6, "disagree": 0}, "on_each_pair's_order": {"agree": 14, "disagree": 0, "too_close_to_tell": 1}, "mean_difference": -0.227, "mean_absolute_difference_as_percent_of_the_mean_size": 2.1, "mean_absolute_difference_in_changes_between_members_as_percent_of_their_mean_size": 31.1}, "B2GP-PLYP-D3(BJ) against ωB97M-V": {"on_each_member's_sign": {"agree": 6, "disagree": 0}, "on_each_pair's_order": {"agree": 14, "disagree": 0, "too_close_to_tell": 1}, "mean_difference": 0.0133, "mean_absolute_difference_as_percent_of_the_mean_size": 0.7, "mean_absolute_difference_in_changes_between_members_as_percent_of_their_mean_size": 11.0}, "CCSD(T) against ωB97M-V": {"on_each_member's_sign": {"agree": 6, "disagree": 0}, "on_each_pair's_order": {"agree": 14, "disagree": 0, "too_close_to_tell": 1}, "mean_difference": 0.0217, "mean_absolute_difference_as_percent_of_the_mean_size": 0.7, "mean_absolute_difference_in_changes_between_members_as_percent_of_their_mean_size": 12.6}}}, {"quantity": "the threshold at 0 K of dissociative attachment, with the electron on what remains, in eV", "methods_and_checks": ["A threshold is the least energy that an electron has to bring for the parts at rest, with no barrier or resonance calculated, and a negative one means that the step gives out energy. Single points in PySCF, in a triple-zeta basis with diffuse functions (quadruple zeta for CCSD(T)), on ωB97X-D3(BJ) structures, with a shared spin–orbit shift and, unless the value is vertical, zero-point energy. A member may never have been made. Each ion has the lowest form that any start reached. Other isomers weren't searched for, and may lie lower. Thresholds of attachment aren't checked against measurements."], "members": [{"member": "e⁻ + CoCl2(SMe2) → CoCl2⁻ + Me2S", "note": "In the reference determinant of B2GP-PLYP-D3(BJ), CoCl2⁻ is a mixture of spins (⟨S²⟩ is 2.17, against 2.00 for a pure triplet), which makes B2GP-PLYP-D3(BJ) less sure.", "ωB97M-V": -1.56, "PBE0-D3(BJ)": -1.36, "r²SCAN-D4": -1.44, "B2GP-PLYP-D3(BJ)": -1.68, "CCSD(T)": -1.48}, {"member": "e⁻ + NiCl2(SMe2) → NiCl2⁻ + Me2S", "ωB97M-V": -1.86, "PBE0-D3(BJ)": -1.67, "r²SCAN-D4": -1.45, "B2GP-PLYP-D3(BJ)": -2.27, "CCSD(T)": -1.92}, {"member": "e⁻ + ZnCl2(SMe2) → ZnCl2⁻ + Me2S", "ωB97M-V": -0.34, "PBE0-D3(BJ)": -0.32, "r²SCAN-D4": -0.37, "B2GP-PLYP-D3(BJ)": -0.28, "CCSD(T)": -0.25}, {"member": "e⁻ + SiCl2(SMe2) → SiCl2⁻ + Me2S", "ωB97M-V": -0.37, "PBE0-D3(BJ)": -0.42, "r²SCAN-D4": -0.5, "B2GP-PLYP-D3(BJ)": -0.38, "CCSD(T)": -0.46}, {"member": "e⁻ + GeCl2(SMe2) → GeCl2⁻ + Me2S", "ωB97M-V": -0.64, "PBE0-D3(BJ)": -0.58, "r²SCAN-D4": -0.63, "B2GP-PLYP-D3(BJ)": -0.55, "CCSD(T)": -0.65}, {"member": "e⁻ + SnCl2(SMe2) → SnCl2⁻ + Me2S", "ωB97M-V": -0.75, "PBE0-D3(BJ)": -0.69, "r²SCAN-D4": -0.75, "B2GP-PLYP-D3(BJ)": -0.64, "CCSD(T)": -0.75}], "agreement": {"margin": 0.05, "all methods": {"on_each_member's_sign": {"agree": 6, "disagree": 0}, "on_each_pair's_order": {"agree": 13, "disagree": 0, "too_close_to_tell": 2}}, "PBE0-D3(BJ) against ωB97M-V": {"on_each_member's_sign": {"agree": 6, "disagree": 0}, "on_each_pair's_order": {"agree": 14, "disagree": 0, "too_close_to_tell": 1}, "mean_difference": 0.08, "mean_absolute_difference_as_percent_of_the_mean_size": 10.5, "mean_absolute_difference_in_changes_between_members_as_percent_of_their_mean_size": 15.6}, "r²SCAN-D4 against ωB97M-V": {"on_each_member's_sign": {"agree": 6, "disagree": 0}, "on_each_pair's_order": {"agree": 13, "disagree": 0, "too_close_to_tell": 2}, "mean_difference": 0.0633, "mean_absolute_difference_as_percent_of_the_mean_size": 12.7, "mean_absolute_difference_in_changes_between_members_as_percent_of_their_mean_size": 28.0}, "B2GP-PLYP-D3(BJ) against ωB97M-V": {"on_each_member's_sign": {"agree": 6, "disagree": 0}, "on_each_pair's_order": {"agree": 14, "disagree": 0, "too_close_to_tell": 1}, "mean_difference": -0.0467, "mean_absolute_difference_as_percent_of_the_mean_size": 14.5, "mean_absolute_difference_in_changes_between_members_as_percent_of_their_mean_size": 29.3}, "CCSD(T) against ωB97M-V": {"on_each_member's_sign": {"agree": 6, "disagree": 0}, "on_each_pair's_order": {"agree": 14, "disagree": 0, "too_close_to_tell": 1}, "mean_difference": 0.00167, "mean_absolute_difference_as_percent_of_the_mean_size": 6.0, "mean_absolute_difference_in_changes_between_members_as_percent_of_their_mean_size": 11.8}}}]}